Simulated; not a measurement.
{"series": "Knocking atoms off bare α-Al₂O₃(0001), then modified (O replaced by 2 Br: 7 in the cell, or 5.1 per nm²), along the normal", "what_changes": "the kicked atoms", "about": "These values are gathered from the members' own records, and the series may have further members that aren't given here. A pair of members is compared in the methods that have both. The methods disagree on it if two put it in opposite orders, each by more than any stated margin, and it's otherwise too close to tell if one is within that margin. Signs are counted likewise. A percentage is null where the mean size is within the margin. Agreement between methods doesn't show that they're right.", "quantities": [{"quantity": "the frozen removal energy, in eV", "methods_and_checks": ["In VASP, on few k-points. The energy to take the kicked atoms far away with every atom frozen, theirs and the slab's, as single points on the r²SCAN structure. The slab and the free atoms are each neutral, and each the lowest that a few starting spins led to. The other methods start from r²SCAN's electronic states, and only rVV10 has long-range dispersion. Nothing relaxes, so it's more than a desorption energy. It can't be measured."], "members": [{"member": "AlBr from atom 107, with 6 bonds to Al and O", "note": "Its own record lists doubts.", "r²SCAN": 11.84, "r²SCAN+rVV10": 12.3, "PBEsol": 11.36, "RPBE": 9.38, "HSE06": 11.8}, {"member": "AlBr₂ from atom 109, with 2 bonds to Br", "note": "Its own record lists doubts.", "r²SCAN": 4.32, "r²SCAN+rVV10": 4.54, "PBEsol": 4.23, "RPBE": 3.58, "HSE06": 4.37}], "agreement": {"margin": 0.1, "all methods": {"on_each_member's_sign": {"agree": 2, "disagree": 0}, "on_each_pair's_order": {"agree": 1, "disagree": 0}}, "r²SCAN+rVV10 against r²SCAN": {"on_each_member's_sign": {"agree": 2, "disagree": 0}, "on_each_pair's_order": {"agree": 1, "disagree": 0}, "mean_difference": 0.34, "mean_absolute_difference_as_percent_of_the_mean_size": 4.2, "mean_absolute_difference_in_changes_between_members_as_percent_of_their_mean_size": 3.2}, "PBEsol against r²SCAN": {"on_each_member's_sign": {"agree": 2, "disagree": 0}, "on_each_pair's_order": {"agree": 1, "disagree": 0}, "mean_difference": -0.285, "mean_absolute_difference_as_percent_of_the_mean_size": 3.5, "mean_absolute_difference_in_changes_between_members_as_percent_of_their_mean_size": 5.2}, "RPBE against r²SCAN": {"on_each_member's_sign": {"agree": 2, "disagree": 0}, "on_each_pair's_order": {"agree": 1, "disagree": 0}, "mean_difference": -1.6, "mean_absolute_difference_as_percent_of_the_mean_size": 19.8, "mean_absolute_difference_in_changes_between_members_as_percent_of_their_mean_size": 22.9}, "HSE06 against r²SCAN": {"on_each_member's_sign": {"agree": 2, "disagree": 0}, "on_each_pair's_order": {"agree": 1, "disagree": 0}, "mean_difference": 0.005, "mean_absolute_difference_as_percent_of_the_mean_size": 0.6, "mean_absolute_difference_in_changes_between_members_as_percent_of_their_mean_size": 1.2}}}]}